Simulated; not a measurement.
{"formula": "Sr2Co2O5", "space_group": "Ima2", "property": "the elastic constants, and the bulk, shear and Young's moduli", "method": {"name": "small strains, starting from the crystal as relaxed in BEEF-vdW", "program": "VASP 6.6.1", "run_in": "BEEF-vdW", "as_run": ["VASP strained the relaxed crystal, in BEEF-vdW."], "in_general": "The cell is strained slightly along each independent direction, its atoms are relaxed, and the elastic constants are read from the stresses, in the ground state's own method and magnetic order. The moduli are Hill's means for a dense polycrystal at 0 K. They say how a perfect crystal gives at first, and nothing of when it yields or breaks. Our DFT code, VASP or ABINIT gives the forces and stresses, and our own scripts fit the constants to them. Outside our DFT code they also relax the atoms, and they correct VASP's stress for its cutoff.", "caveats": ["The ground state's runs didn't search the filling of the open d or f shell, so a state of lower energy, perhaps with a gap, may have been missed."]}, "notes": ["VASP strained the relaxed crystal, in BEEF-vdW."], "structure": {"cell": {"a": 16.465, "b": 5.494, "c": 5.409}, "sites": [["Sr", "8c", 0.111, 0.009, 0], ["Co", "4a", 0, 0, 0.4973], ["Co", "4b", 0.25, 0.5643, 0.0383], ["O", "4b", 0.25, 0.61, 0.3964], ["O", "8c", 0.0035, 0.7488, 0.2488], ["O", "8c", 0.1441, 0.0269, 0.4884]], "relaxed_in": "BEEF-vdW", "starting_structure": "a measured one from the Crystallography Open Database"}, "values": {"bulk_modulus_in_GPa": null, "shear_modulus_in_GPa": null, "Young's_modulus_in_GPa": null}, "notes_on_the_results": {"notes": ["Stiffness: no result. A strained cell's calculation didn't finish."]}, "run_times": {"this_calculation": ["The learned potential PET-OMat, finite-difference Hessian to precondition DFT's relaxation, 6 runs (18 atoms): 11 s each on 4 vCPUs (AMD EPYC), summing to 66 s.", "VASP, BEEF-vdW relaxation in a fixed cell for the elastic constants, 5 runs (18 atoms, 11×11×11 k-mesh, spin-polarised): from 3.2 h (4 steps) to 8.9 h (9 steps) on 32 vCPUs, summing to 31 h.", "VASP, BEEF-vdW relaxation in a fixed cell for the elastic constants, unfinished (18 atoms, 11×11×11 k-mesh, spin-polarised): 10 h on 32 vCPUs (AMD EPYC).", "Together these used 1315 vCPU-hours."]}}